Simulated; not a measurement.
{"formula": "Cs3Hg2F9", "space_group": "P-3m1", "property": "Bader charges", "method": {"name": "r²SCAN, with Bader's analysis of the density", "program": "our DFT code", "known_error": "In our tests on over 100 crystals, our DFT code's and VASP's mean charges of an element differed by 0.01 e in the median, and by about 0.3 e at most, in perchlorates, where our DFT code's match a calculation with all the electrons."}, "notes": ["A Bader charge is not an oxidation state: in a salt it's usually smaller, and in an alloy it also counts how the atoms share the space.", "Our own script averages the atoms' charges, and gives any maximum of the density on a bond between two like atoms of a non-metal or metalloid to those atoms.", "The values leave out spin–orbit coupling.", "The remaining notes are on the crystal's structure and ground state.", "r²SCAN can choose the wrong magnetic order, or give one to a crystal that really has none."], "caution": "The crystal's structure or ground state is in some doubt; see the notes after the results.", "structure": {"cell": {"a": 6.381, "c": 8.063}, "sites": [["Cs", "1a", 0, 0, 0], ["Cs", "2d", "1/3", "2/3", 0.3657], ["Hg", "2d", "1/3", "2/3", 0.8455], ["F", "3e", 0.5, 0, 0], ["F", "6i", 0.1747, 0.8253, 0.6976]], "relaxed_in": "r²SCAN", "starting_structure": "a calculated one from the Alexandria database"}, "values": {"mean_charges_e": {"Cs": 0.93, "Hg": 1.54, "F": -0.65}, "mean_basin_volumes_Å3": {"Cs": 34.3, "Hg": 15.4, "F": 16.2}}, "ground_state": {"method": "r²SCAN", "program": "our DFT code", "energy_above_hull_meV_per_atom": 34, "magnetic_order": "antiferromagnetic"}, "notes_on_the_results": {"notes": ["The remaining notes are on the crystal's structure and ground state.", "In its magnetic order, a distortion strains the crystal by up to 1.4% and shifts atoms by up to 0.02 Å, which is averaged out in the structure that is given.", "In r²SCAN, a gap as narrow as this crystal's is often half the real one, or less."]}, "run_times": {"this_property": ["Our DFT code, r²SCAN single point with Bader charges (28 atoms, 192 k-points, spin-polarised): 3.2 min on 16 vCPUs (Intel Xeon)."]}}